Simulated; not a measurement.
{"formula": "AgAu2", "space_group": "Immm", "property": "dilute substitutional solute", "of": {"solute": "Hf"}, "method": {"name": "r²SCAN supercell, relaxed in a fixed cell and corrected for its strain", "program": "dft", "known_error": "In pure non-magnetic metals, plain r²SCAN missed 22 measured heats of solution by 0.13 eV on average and up to 0.5, 32 changes of volume by 0.6 Å³ and up to 3.8, with transition metals' the worst, and 18 bindings with a vacancy by 0.07 eV and up to 0.2, and all three heats at saturation were 0.3 to 0.7 eV too high; no compound was checked."}, "notes": ["One atom of Hf took the place of one of Ag or Au in a supercell of 48 atoms that repeats every 10.1 Å, and the atoms were relaxed in the fixed cell. Each of two unlike sites was calculated.", "The values leave out spin–orbit coupling."], "structure": {"cell": {"a": 2.885, "b": 4.16, "c": 8.716}, "sites": [["Ag", "2a", 0, 0, 0], ["Au", "4i", 0, 0, 0.3339]], "relaxed_in": "r²SCAN", "starting_structure": "a calculated one from the Alexandria database"}, "values": {"replaces": "Ag", "heat_of_solution_from_its_element_eV": -1.36, "chemical_potential_of_the_replaced_atom_for_that_heat_from_its_element_eV": -0.12, "heat_of_solution_at_saturation_eV": 0.65, "change_of_volume_Å3_per_solute_atom": 2.9}, "ground_state": {"method": "r²SCAN", "program": "dft", "energy_above_hull_meV_per_atom": 4, "magnetic_order": "none"}, "notes_on_the_results": {"notes": ["Its heat of solution on Ag is −1.36 eV, counted from hcp Hf (space group P6_3/mmc), so dissolving it gives off heat. That is for the growth of the host that favours the solute most, with a chemical potential, counted from the element at 0 K, of −0.12 eV for Ag, in equilibrium with solid AgAu₃ from the Materials Project and solid Ag₂Au₃ from OQMD. The heat would be −0.82 eV on Au, in the growth that favours each. At saturation the heat on Ag is 0.65 eV, with chemical potentials, counted from the elements at 0 K, of −2.01 eV for Hf and −0.12 eV for Ag, in equilibrium with solid AgAu₃ from the Materials Project, solid Ag₂Au₃ from OQMD and solid HfAu₄ (structure by analogy). That heat depends on how stable solid Ag₂Au₃ and solid HfAu₄ really are, for which only a predicted structure was used. The higher the heat at saturation, the less dissolves.", "With the Hf on Ag, relaxing moves the nearest atoms: 2 Ag by 0.05 Å outwards; 10 Au by 0.03 Å inwards on average. The Hf stays on the site, and as nearest neighbours has 10 Au at 2.88 to 2.91 Å and 2 Ag at 2.94 Å. By the cell's stress and the host's bulk modulus, each atom of Hf would swell the crystal by 2.9 Å³, or 17% of a mean atom's volume. This state has no moments, and no run started with one on the solute.", "On Au the Hf would change the volume by +3.3 Å³, and has 7 Au at 2.84 Å and 5 Ag at 2.94 to 2.99 Å.", "No site between the atoms was calculated. Each cell was relaxed again after the Hf had been pushed 0.3 Å off its place, so that no symmetry could hold it. That gained no more than 0.02 eV. A lower form may still have been missed. Zero-point motion and the entropy of vibrations are left out."]}, "run_times": {"this_property": ["Choice of a supercell: 4 s on 16 vCPUs (AMD EPYC).", "r²SCAN single point, 3 runs (3 atoms, 3,072 k-points): 46 s to 2.1 min each on 4 vCPUs, summing to 4.1 min.", "r²SCAN single point, 4 runs (48 atoms): from 52 s to 4.1 min (both of those: 3×3×3 k-mesh, spin-polarised) on 16 vCPUs (Intel Xeon), summing to 9.3 min.", "r²SCAN relaxation in a fixed cell, 6 runs (48 atoms, 3×3×3 k-mesh): from 22 s (4 steps) to 2.4 min (5 steps) on 16 vCPUs (Intel Xeon), summing to 7.2 min.", "Together these used 4.7 vCPU-hours.", "Its runs, timed or not, include those on the perfect crystal, but not any shared ones behind its elements' energies and its competing phases."]}}